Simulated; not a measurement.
{"formula": "FrCdSbTe3", "space_group": "P2_1/m", "property": "relaxed structure and formation energy", "method": {"name": "r²SCAN+rVV10", "program": "dft", "known_error": "On compounds with a large volume per atom in our tests, it missed measured formation enthalpies by 0.06 eV per atom and volumes by 1.7% on average."}, "notes": ["The values with spin–orbit coupling rest on a further run, with no atom moved. All the others leave it out.", "The hull is built from a list of measured and predicted phases of these elements, in the same method. Most of those were relaxed by a learned potential and then loosely by DFT, which in a few left the potential's cell as it was.", "A label such as Te1 counts that element's sites, in the structure's order.", "Our list of phases has no other structure of this formula, so none was compared.", "Nearly all the compounds of Fr from which the hull is built are copies of like elements' compounds, so a missing competing phase is likelier than usual.", "Francium has no stable isotope, so this crystal is radioactive.", "The gap in r²SCAN+rVV10 is typically 20 to 30% too narrow, by our tests.", "With spin–orbit coupling a gap in r²SCAN+rVV10 is usually too narrow, so it needn't be nearer the real one than the gap without."], "values": {"formation_energy_eV_per_atom": -0.594, "energy_above_hull_meV_per_atom": 3, "band_gap_eV": 1.21, "gap_is_direct": false, "least_direct_gap_eV": 1.54, "density_g_per_cm3": 5.91, "volume_Å3_per_atom": 39.37, "magnetic_order": "none", "formation_energy_with_spin_orbit_eV_per_atom": -0.587, "band_gap_with_spin_orbit_eV": 1.07, "least_direct_gap_with_spin_orbit_eV": 1.3, "dimensions_of_bonding": 3, "is_polar": false, "nearest_neighbours_Å": {"Cd–Te": 2.83, "Sb–Te": 2.85, "Fr–Te": 3.89}, "neighbours": {"Fr": "7 Te at 3.89 to 3.96 Å", "Cd": "4 Te (1 at 2.83, 2 at 2.87 and 1 at 2.93 Å) and 2 Cd at 3.46 Å [CdTe₄ tetrahedron, angles 105 to 114°]", "Sb": "6 Te at 2.85 to 3.44 Å", "Te1": "1 Cd at 2.83 Å, 2 Sb at 3.09 Å and 3 Fr (2 at 3.95 and 1 at 3.96 Å)", "Te2": "3 Sb (1 at 2.85 and 2 at 3.12 Å) and 2 Fr at 3.89 Å", "Te3": "3 Cd (2 at 2.87 and 1 at 2.93 Å), 1 Sb at 3.44 Å and 2 Fr at 3.94 Å"}, "shortest_distances_of_other_pairs_Å": {"Cd–Sb": 3.81}, "lowest_mixture_of_other_formulas": [{"formula": "Fr2Cd3Te4", "space_group": "Ibam", "share_of_atoms": 0.5, "formation_energy_eV_per_atom": -0.849, "structure_is_by_analogy": true}, {"formula": "Sb2Te3", "space_group": "R-3m", "share_of_atoms": 0.278, "formation_energy_eV_per_atom": -0.128, "structure_is_from": "the Materials Project"}, {"formula": "FrSbTe2", "space_group": "P2_1/c", "share_of_atoms": 0.222, "formation_energy_eV_per_atom": -0.616, "structure_is_by_analogy": true}], "energy_above_that_mixture_meV_per_atom": 3}, "structure": {"cell": {"a": 10.006, "b": 4.537, "c": 11.117, "beta": 110.61}, "sites": [["Fr", "2e", 0.2225, 0.25, 0.263], ["Cd", "2e", 0.0837, 0.25, 0.6204], ["Sb", "2e", 0.6722, 0.25, 0.1195], ["Te", "2e", 0.1201, 0.25, 0.8847], ["Te", "2e", 0.527, 0.25, 0.8484], ["Te", "2e", 0.7846, 0.25, 0.4497]], "relaxed_in": "r²SCAN+rVV10", "before_relaxation": {"source": "a guess, made by putting other elements into another crystal's structure, with its cell estimated from like compounds, by learned potentials and a fit to DFT's volumes", "space_group": "P2_1/m", "cell": {"a": 10.289, "b": 4.629, "c": 11.29, "beta": 110.01}, "sites": [["Fr", "2e", 0.2133, 0.25, 0.2548], ["Cd", "2e", 0.0871, 0.25, 0.616], ["Sb", "2e", 0.6673, 0.25, 0.1193], ["Te", "2e", 0.1291, 0.25, 0.8808], ["Te", "2e", 0.5358, 0.25, 0.8512], ["Te", "2e", 0.7907, 0.25, 0.4606]]}}, "notes_on_the_results": {"notes": ["DFT reaches this structure both by itself and after a learned potential has taken the relaxation's first steps. No distortion of lower symmetry was looked for, except any that an order of spins or orbitals brings, so the crystal may be unstable against one.", "Through its 4 Te, Cd shares edges with 2 Cd and 2 Sb, and corners with 2 Cd (Cd–Te–Cd 105°) and 1 Sb. Through its 6 Te, Sb shares edges with 2 Cd and 4 Sb, and a corner with 1 Cd. That count leaves out Fr.", "The formation energy is relative to bcc Fr (a calculated form, as the solid has never been made), hcp Cd, rhombohedral Sb and trigonal Te.", "The relaxed crystal is itself among the listed phases, one built by analogy with a form of CsCdSbTe₃.", "No moments survive from a start with parallel spins.", "The band gap is indirect, from a point near k = (0, 0.21, 0) to the zone-boundary point k = (0.5, 0, 0). The least direct gap lies at the zone-boundary point k = (0.5, 0, 0). Here k is in the reciprocal axes of the conventional cell."]}, "run_times": {"relaxation_and_ground_state": ["The learned potential PET-MAD, first guess at the structure, which DFT may not use (12 atoms): 11 s on 4 vCPUs (AMD EPYC).", "r²SCAN+rVV10 single point, 3 runs (12 atoms): from 39 s (16 k-points) to 1.9 min (24 k-points, spin-polarised) on 4 vCPUs (Intel Xeon), summing to 4.3 min.", "r²SCAN+rVV10 relaxation, 3 runs (12 atoms): from 74 s (80 k-points, 3 steps) to 3.0 min (24 k-points, 15 steps) on 16 vCPUs, summing to 5.5 min.", "r²SCAN+rVV10 single point with band energies (12 atoms, 24 k-points, bands at 73 k-points): 38 s on 16 vCPUs (Intel Xeon).", "r²SCAN+rVV10 single point with band energies, 2 runs (12 atoms, 24 k-points): 46 s (bands at 8 k-points) and 48 s (bands at 14 k-points) on 4 vCPUs (Intel Xeon).", "r²SCAN+rVV10+SOC single point with band energies, 2 runs (12 atoms, 16 k-points): 55 s (bands at 14 k-points) and 16 min (with a search for the band edges over many further k-points) on 16 vCPUs (AMD EPYC).", "Together these used 6.5 vCPU-hours."]}}